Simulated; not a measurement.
{"formula": "Nb3Bi", "space_group": "Pm-3n", "property": "surface energy and work function", "of": {"face": "(1 0 0)", "terminations": ["Nb, with Nb2Bi at 1.34 Å beneath it as cut", "Nb2Bi, with Nb at 1.34 Å beneath it as cut"]}, "method": {"name": "r²SCAN on a slab", "program": "dft", "known_error": "In our r²SCAN tests, work functions were 0.2 eV too low on average and up to 0.7 (37 faces of 16 crystals), and five elements' mean surface energies within 21% of measurement; compounds' are untested."}, "notes": ["The surface stress is rough: in our test on one face of a metal, it went from 0.8 to 1.9 N/m with the mesh and the thickness.", "The cut breaks 31.4 Nb–Nb (2.68 to 3.28 Å) and 20.9 Nb–Bi (2.99 Å) bonds per nm², for the two new faces together.", "The slab's two sides differ, so its energy and stress are their means, and any pair of numbers is in the order of the terminations.", "The slab is bare and stoichiometric. A learned potential (PET-OMat) chose its cut and starting positions, from which r²SCAN relaxed it, with its middle held. A reconstruction may have been missed, and no other thickness was tried.", "The values leave out spin–orbit coupling."], "structure": {"cell": {"a": 5.354}, "sites": [["Nb", "6c", 0.25, 0, 0.5], ["Bi", "2a", 0, 0, 0]], "relaxed_in": "r²SCAN", "starting_structure": "a calculated one from the Materials Project", "slab": {"atoms": 24, "thickness_A": 16.1, "surface_cell": {"a": 5.35, "b": 5.35, "gamma": 90.0}}}, "values": {"mean_surface_energy_J_per_m2": 1.99, "work_function_eV": [3.59, 3.92], "mean_tensile_surface_stress_averaged_over_directions_N_per_m": 2.3, "outer_atoms_move_out_from_slab_middle_A": [{"Nb": -0.18}, {"Nb": -0.23, "Bi": 0.27}]}, "ground_state": {"method": "r²SCAN", "program": "dft", "energy_above_hull_meV_per_atom": 0, "magnetic_order": "none"}, "notes_on_the_results": {"notes": ["Another cut of this face gives 1.87 J/m²."]}, "run_times": {"this_property": ["The learned potential PET-OMat, first guess at the structure, which DFT may not use (8 atoms): 9 s on 4 vCPUs (AMD EPYC).", "The learned potential PET-OMat, screening and relaxations of candidate slabs, 3 runs (at most 112 atoms): from 39 s (1 face) to 2.3 min (8 faces) on 16 vCPUs, summing to 4.1 min.", "r²SCAN relaxation in a fixed cell (40 atoms, 20 k-points, cell with vacuum, 6 steps): 84 s on 16 vCPUs (Intel Xeon).", "r²SCAN relaxation in a fixed cell (24 atoms, 35 k-points, cell with vacuum, 6 steps): 3.3 min on 4 vCPUs (Intel Xeon Platinum 8175M).", "r²SCAN single point (40 atoms, 48 k-points, cell with vacuum): 90 s on 16 vCPUs (Intel Xeon).", "r²SCAN single point (24 atoms, 88 k-points, cell with vacuum): 86 s on 4 vCPUs (AMD EPYC).", "r²SCAN single point, 7 runs: from 44 s (8 atoms, 1,573 k-points) to 2.4 min (24 atoms, 88 k-points, cell with vacuum) on 4 vCPUs, summing to 10 min.", "r²SCAN relaxation in a fixed cell, 3 runs (cell with vacuum, 6 steps): from 80 s (24 atoms, 35 k-points) to 4.9 min (48 atoms, 25 k-points) on 4 vCPUs, summing to 11 min.", "Together these used 3.6 vCPU-hours.", "These runs were for 5 cuts of its faces together."]}}